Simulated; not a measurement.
{"formula": "Mg6Al7", "space_group": "R-3m", "property": "electric field gradients and quadrupole couplings", "method": {"name": "r²SCAN", "program": "dft", "known_error": "In our tests on 74 crystals, 83 quadrupole couplings of various elements lay typically 10% from the measured ones, and within 25% four times in five, though small ones can be far off."}, "notes": ["The gradients are for atoms at rest. Vzz is the tensor's principal value of largest size. A coupling is the size of eQVzz/h, for the isotope's tabulated quadrupole moment Q (Stone, IAEA, INDC(NDS)-0833, 2021). A site's number counts its element's sites in the structure's order."], "caution": "Some of these results are doubtful; see the notes after them.", "values": {"sites": {"Mg1": {"Vzz_1e21_V_per_m2": -0.1, "asymmetry": 0.0, "isotope": "25Mg", "quadrupole_coupling_size_MHz": 0.469, "highest_NQR_line_MHz": 0.141}, "Mg2": {"Vzz_1e21_V_per_m2": -0.17, "asymmetry": 0.0, "isotope": "25Mg", "quadrupole_coupling_size_MHz": 0.829, "highest_NQR_line_MHz": 0.249}, "Mg3": {"Vzz_1e21_V_per_m2": -0.31, "asymmetry": 0.0, "isotope": "25Mg", "quadrupole_coupling_size_MHz": 1.49, "highest_NQR_line_MHz": 0.446}, "Al1": {"Vzz_1e21_V_per_m2": -0.79, "asymmetry": 0.0, "Vzz_axis": "along c", "isotope": "27Al", "quadrupole_coupling_size_MHz": 2.81, "highest_NQR_line_MHz": 0.842}, "Al2": {"Vzz_1e21_V_per_m2": -0.63, "asymmetry": 0.85, "Vzz_axis": "at right angles to c", "isotope": "27Al", "quadrupole_coupling_size_MHz": 2.23, "highest_NQR_line_MHz": 0.605}}}, "structure": {"cell": {"a": 5.403, "c": 29.415}, "sites": [["Mg", "6c", 0, 0, 0.1656], ["Mg", "6c", 0, 0, 0.3488], ["Mg", "6c", 0, 0, 0.4515], ["Al", "3a", 0, 0, 0], ["Al", "18h", 0.1653, 0.8347, 0.7424]], "relaxed_in": "r²SCAN", "starting_structure": "a calculated one from the Alexandria database"}, "ground_state": {"method": "r²SCAN", "program": "dft", "energy_above_hull_meV_per_atom": 4, "magnetic_order": "none"}, "notes_on_the_results": {"notes": ["By Löwdin's projections, Al1's p orbital along the axis of Vzz holds 0.70 electrons, and the two across it 0.94 each on average; Al2's p orbital along the axis of Vzz holds 0.75 electrons, and the two across it 0.99 each on average. These counts move charge from anions to cations, so they compare only between sites with like neighbours, and to about 0.03 electron. In our tests such counts followed large changes of a gradient, but not always those of about 10%.", "At Mg1, Mg2 and Mg3, a coarser mesh of k-points may change the gradient by up to a quarter, or by 0.04 × 10²¹ V/m² where it is small.", "Where the asymmetry is near 1, Vzz's sign and axis say little."]}, "run_times": {"this_property": ["r²SCAN single point with electric field gradients (13 atoms, 864 k-points): 6 s on 16 vCPUs (AMD EPYC).", "r²SCAN single point with electric field gradients (13 atoms, 400 k-points): 12 s on 4 vCPUs (AMD EPYC).", "r²SCAN single point (13 atoms, 400 k-points): 13 s on 4 vCPUs (AMD EPYC).", "Together these used 3.3 vCPU-minutes."]}}